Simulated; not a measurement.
{"formula": "Na3SrEu2BiSb2", "space_group": "Amm2", "property": "magnetic ground state among collinear orders", "method": {"name": "r²SCAN+rVV10", "program": "dft", "known_error": "On compounds whose moments are Eu's in our tests, it told rightly whether a magnet has a net moment or is an antiferromagnet in 40 of 65, gave a net moment to 25 of the 51 antiferromagnets, and gave moments to all 6 that have no magnetic order. Its competing phases and elements may have used any of our builds. Put on one zero, their energies agreed within 0.13 meV per atom in nine of ten, but about one magnetic run in fifty ended in another state."}, "notes": ["The moments are spins alone, and a site's is that within a sphere whose radius is about 0.4 of its atom's shortest bond.", "The values with spin–orbit coupling rest on a further run, with no atom moved and the spins started along c. All the others leave it out.", "r²SCAN can make the volume of a compound of divalent Eu 5% too small.", "r²SCAN puts europium's filled 4f states too high, so the real gap may be much wider than r²SCAN's.", "The ground state's two gaps alone don't show whether spin–orbit coupling has inverted the bands.", "With spin–orbit coupling a gap in r²SCAN+rVV10 is usually too narrow, unless the bands are inverted, so it needn't be nearer the real one than the gap without."], "caution": "Some of these results are doubtful; see the notes after them.", "structure": {"cell": {"a": 4.834, "b": 14.19, "c": 8.126}, "sites": [["Na", "2a", 0, 0, 0], ["Na", "4d", 0, 0.122, 0.3667], ["Sr", "2b", 0.5, 0, 0.6695], ["Eu", "4e", 0.5, 0.2109, 0.0356], ["Bi", "2b", 0.5, 0, 0.2408], ["Sb", "4d", 0, 0.1686, 0.7465]], "relaxed_in": "r²SCAN+rVV10", "starting_structure": "a calculated one from the Open Quantum Materials Database"}, "values": {"magnetic_order": "antiferromagnetic", "kind_of_order_is_decided_in_this_method": false, "net_moment_μB_per_formula_unit": 0.0, "site_moments_μB": {"Eu": [6.96, -6.96], "Sb": [0.05, -0.05]}, "with_spin_orbit": {"sizes_of_spin_moments_μB": {"Eu": 6.93}}, "without_it_on_the_same_k_points": {"sizes_of_spin_moments_μB": {"Eu": 6.96}}, "list_of_orders": [{"order": "the ground state's order (spins opposed in none of the Eu–Eu pairs at 4.21 Å, none at 4.83 Å and all at 5.98 Å)", "energy_meV_per_magnetic_atom": -0.9}, {"order": "parallel spins", "energy_meV_per_magnetic_atom": 0}, {"order": "spins opposed in none of the Eu–Eu pairs at 4.21 Å, all at 4.83 Å and all at 5.98 Å", "energy_meV_per_magnetic_atom": 0.1}, {"order": "spins opposed in none of the Eu–Eu pairs at 4.21 Å, all at 4.83 Å and none at 5.98 Å", "energy_meV_per_magnetic_atom": 0.8}, {"order": "spins opposed in all of the Eu–Eu pairs at 4.21 Å, none at 4.83 Å and all at 5.98 Å", "energy_meV_per_magnetic_atom": 2.5}]}, "ground_state": {"method": "r²SCAN+rVV10", "program": "dft", "energy_above_hull_meV_per_atom": 3}, "notes_on_the_results": {"notes": ["By their coarse meshes of k-points, the list's energies can be several meV off.", "The magnetic order is undecided, since the lowest states are too close to rank with confidence. One of them has a net moment of 14.0 μB per formula unit, and the values are for another. Spins are parallel out to 4.83 Å, and opposed in all of the Eu–Eu pairs at 5.98 Å and in none at 6.41 Å. The spins form alternating (110) layers, 2.3 Å apart.", "This is the lowest state found from 12 collinear starts. The list's distances and energies, per Eu, are from rougher runs with fewer k-points, on the structure relaxed from parallel spins. With the full k-points, and relaxed only where that promised a gain, this state lies 0.9 meV per Eu below parallel spins. Relaxing this order promised next to no gain, so its structure is the one to which the parallel start relaxed. The list leaves out further states, from +1.2 up."]}}